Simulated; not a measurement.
{"formula": "UHSeS", "space_group": "R3m", "property": "Bader charges", "method": {"name": "r²SCAN+rVV10, with Bader's analysis of the density", "program": "our DFT code", "known_error": "In our tests on over 100 crystals, our DFT code's and VASP's mean charges of an element differed by 0.01 e in the median, and by about 0.3 e at most, in perchlorates, where our DFT code's match a calculation with all the electrons."}, "notes": ["A Bader charge is not an oxidation state: in a salt it's usually smaller, and in an alloy it also counts how the atoms share the space.", "Our own script averages the atoms' charges, and gives any maximum of the density on a bond between two like atoms of a non-metal or metalloid to those atoms.", "The values leave out spin–orbit coupling.", "The remaining notes are on the crystal's structure and ground state.", "A partly filled 5f shell has several states in r²SCAN, and a calculation can end in one that is up to 0.1 eV per atom above the lowest, with another gap and another ranking of the magnetic orders.", "The ground state's moments on uranium are the spins alone, without the orbital moments that spin–orbit coupling brings. The real moments on uranium, and their order, may be quite different, or they may vanish.", "r²SCAN puts the filled 5f levels of uranium too high and the empty ones too low, so the real gap may be much wider than r²SCAN's.", "With spin–orbit coupling a gap in r²SCAN+rVV10 is usually too narrow, so it needn't be nearer the real one than the gap without.", "r²SCAN+rVV10 can choose the wrong magnetic order, or give one to a crystal that really has none."], "caution": "The crystal's structure or ground state is in some doubt; see the notes after the results.", "values": {"mean_charges_e": {"U": 2.04, "H": -0.47, "Se": -0.7, "S": -0.86}, "mean_basin_volumes_Å3": {"U": 17.3, "H": 5.3, "Se": 29.4, "S": 26.6}}, "structure": {"cell": {"a": 3.768, "c": 19.203}, "sites": [["U", "3a", 0, 0, 0], ["H", "3a", 0, 0, 0.3359], ["Se", "3a", 0, 0, 0.7606], ["S", "3a", 0, 0, 0.5838]], "relaxed_in": "r²SCAN+rVV10", "starting_structure": "a calculated one from the Alexandria database"}, "ground_state": {"method": "r²SCAN+rVV10", "program": "our DFT code", "energy_above_hull_meV_per_atom": 169, "magnetic_order": "ferromagnetic", "kind_of_order_is_decided_in_this_method": false}, "notes_on_the_results": {"notes": ["The remaining notes are on the crystal's structure and ground state.", "The magnetic order is undecided, since the lowest states are too close to rank with confidence."]}, "run_times": {"this_property": ["Our DFT code, r²SCAN+rVV10 single point with Bader charges (4 atoms, 512 k-points, spin-polarised): 50 s on 4 vCPUs (Intel Xeon)."]}}